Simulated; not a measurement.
{"material": "amorphous SiO₂/largely crystalline HfO₂ with an oxide layer of 75% Nb and 25% Ac", "family": "dipole layers between amorphous silica and largely crystalline hafnia", "design": {"dopant": "Ac", "codopant": "Nb", "share": 75}, "added_cations_1e14_per_cm2": {"Ac": 1.81, "Nb": 5.44}, "method": "Learned potentials made this structure. NEP89 quenched the two films, and PET-MAD relaxed them, and then, with every mass set to 25 u, melted the middle of the stack at 5000 K, held it at 3200 K for 4.5 ps, cooled it to 1400 K in 9 ps and then to 100 K, and relaxed it. r²SCAN at 500 eV (PAW, Γ point, dipole correction) then relaxed it for up to 12 steps, towards 0.12 eV/Å. Atoms tagged 0 stayed where the potentials put them, and those tagged 2 moved as one body. The undoped stacks' and crystalline oxides' values were calculated beforehand in the DFT code, with the same PAW files. A threshold shift is the vacuum step of a blank, which is the same stack with a layer of HfO₂, less this stack's.", "check_against_measurements": "This method missed its check: for six elements, differences between mean shifts were 0.32 V off, where 0.25 was allowed and predicting no change gives 0.44. That supports a large change's direction, and not its size. The other quantities are unchecked. No measured shift was compared for Ac. No measured shift was compared for Nb.", "limits": "There is no silicon channel, gate metal or fixed charge, and the layer was put at the interface by hand. The potentials have no explicit long-range electrostatics. PET-MAD's energies favour large dipoles more than r²SCAN's do, so it probably exaggerates differences between layers. The slab's free faces can set its gap. The melt's height is fixed by an assumed volume for each oxide, which the added thickness mostly repeats.", "note": "This is one small glass. Its step scatters from glass to glass by 0.6 to 1.2 V, depending on the layer, so only the mean of many is a prediction. A state's shares are as the DFT code divides it among the atoms, and another division would give other shares.", "zero_of_the_shifts": "The blank only adds HfO₂ to HfO₂, which should shift nothing, yet its vacuum step lies 0.26 ± 0.05 V from that of the stack with no layer, for an unknown cause. So the zero of these shifts is unsure by about that much, and those from the blank were mostly more negative than the measured ones. This layer's mean shift is negative from the blank and positive from the stack with no layer, so the calculation doesn't show which way it moves a threshold.", "threshold_shift_of_all_cells_V": {"mean": -0.181, "standard_error": 0.074, "cells": 128, "mean_from_the_stack_with_no_layer": 0.084}, "r2SCAN": {"vacuum_step_hafnia_less_silica_eV": 0.152, "slab_gap_eV": 2.314, "highest_filled_state_shares": {"O": 0.95, "Si": 0.0, "Hf": 0.05, "Ac": 0.0, "Nb": 0.0}, "lowest_empty_state_shares": {"O": 0.3, "Si": 0.03, "Hf": 0.0, "Ac": 0.0, "Nb": 0.67}, "threshold_shift_V": -1.068, "largest_force_left_eV_per_angstrom": 0.113, "dopants": {"Ac": {"effective_coordination_number": 5.98, "oxygen_bond_angstrom": 2.586, "share_of_its_oxygens_on_Si": 0.38, "share_of_its_oxygens_on_Hf": 0.62}, "Nb": {"effective_coordination_number": 4.36, "oxygen_bond_angstrom": 1.899, "share_of_its_oxygens_on_Si": 0.33, "share_of_its_oxygens_on_Hf": 0.54}}, "Si_O_Si_bridges": 42, "oxygens_on_one_Si": 12, "O_O_bonds": 0}, "structure_from_the_learned_potentials": {"cell_angstrom": [10.5, 10.5, 30.0], "elements": "O O O O O O O O O O Si O O Si O Si O Si Si Si O O Si O Si Si O O O O O O O O O Si Si Si Si O O O O Si Si Si Si O O O O O O Si O Si Si Si O Si Si O O O Si O O O O O O O O O Hf O O Hf O O O O Hf Hf O Hf Hf O O O O O O O Hf Hf Hf O O O Hf O O O O Hf O O O O O Hf Hf O O O O Hf O O O Hf Hf O O Hf Hf O O O Hf O Hf O O Hf Hf O Hf O Hf O O O O Ac O O Nb Nb Ac O Nb O O O O O Nb O O O O Nb O O Nb O O O", "tags": "11111101011001100110110011000111111010000000110010101101010001010100000021221212222211112112111112211221111222121222221121212211222221111121221111111111111111111111111111", "positions_angstrom": [[1.83, 8.102, 11.196], [4.901, 4.377, 12.043], [9.62, 9.885, 10.962], [1.379, 0.562, 10.083], [9.7, 4.244, 10.809], [0.852, 4.042, 15.748], [4.453, 9.65, 6.861], [9.007, 1.918, 11.779], [8.537, 1.467, 6.412], [8.982, 6.784, 10.925], [2.453, 6.572, 11.408], [7.376, 3.233, 5.099], [0.946, 4.693, 7.101], [4.174, 2.936, 12.248], [5.757, 0.037, 10.662], [6.876, 3.673, 9.023], [5.668, 2.308, 6.624], [5.905, 0.341, 12.253], [1.848, 2.13, 10.381], [7.638, 4.477, 6.14], [7.39, 4.804, 10.03], [6.97, 2.123, 9.535], [7.037, 1.801, 5.885], [3.736, 7.984, 8.92], [10.017, 3.185, 11.963], [10.497, 10.333, 9.605], [4.227, 7.091, 6.513], [0.634, 2.072, 6.693], [2.06, 8.692, 6.994], [10.088, 0.065, 13.337], [0.995, 5.934, 11.791], [2.044, 9.576, 14.207], [7.48, 0.011, 12.606], [0.981, 2.622, 11.647], [8.963, 3.217, 15.928], [10.15, 5.696, 7.125], [0.606, 10.401, 14.585], [1.544, 3.213, 7.43], [5.978, 0.838, 9.272], [6.539, 0.26, 5.508], [0.088, 8.867, 8.827], [5.784, 6.479, 8.49], [7.687, 3.846, 7.638], [4.573, 2.698, 7.75], [5.033, 5.985, 12.383], [4.59, 6.761, 9.596], [0.469, 8.68, 7.245], [9.09, 5.178, 6.0], [5.404, 6.833, 11.002], [5.279, 3.87, 8.665], [3.46, 6.48, 12.685], [10.352, 9.984, 6.469], [3.364, 2.389, 10.919], [9.008, 0.373, 12.212], [9.738, 0.863, 8.6], [9.869, 4.226, 15.009], [5.798, 6.813, 6.883], [8.894, 5.407, 10.067], [4.536, 1.378, 8.706], [9.944, 0.983, 6.999], [3.575, 8.362, 7.331], [6.05, 6.333, 13.547], [6.461, 5.6, 6.054], [9.896, 3.774, 13.456], [6.073, 9.755, 6.724], [5.383, 1.854, 12.532], [9.519, 5.755, 8.618], [6.605, 8.215, 6.572], [3.15, 3.108, 7.09], [6.627, 10.364, 8.14], [1.504, 2.949, 9.018], [10.481, 7.232, 6.728], [4.677, 1.414, 23.083], [10.238, 7.412, 17.61], [1.174, 8.135, 24.473], [1.172, 9.389, 22.89], [4.059, 3.404, 18.782], [6.423, 5.55, 23.372], [3.115, 3.026, 13.473], [1.177, 6.664, 23.085], [6.423, 4.176, 24.843], [8.171, 9.391, 22.89], [9.924, 5.552, 23.373], [4.676, 2.883, 24.474], [10.055, 0.328, 21.333], [4.615, 4.9, 17.516], [2.911, 1.628, 19.21], [4.583, 5.795, 19.414], [8.174, 6.666, 23.083], [1.957, 8.646, 17.029], [5.815, 7.12, 17.617], [1.177, 4.138, 22.893], [6.415, 0.28, 21.288], [6.422, 5.138, 21.181], [3.759, 8.023, 17.616], [1.008, 9.6, 20.74], [0.228, 2.738, 17.555], [2.926, 1.736, 24.9], [2.924, 4.177, 24.851], [8.185, 2.192, 20.301], [8.17, 4.133, 20.49], [9.919, 1.737, 24.9], [2.926, 6.987, 24.901], [6.168, 8.222, 20.664], [8.368, 6.244, 19.542], [6.375, 6.704, 19.587], [2.868, 5.313, 21.255], [6.424, 9.427, 24.848], [8.175, 1.419, 23.074], [4.674, 6.666, 23.081], [2.996, 2.772, 20.93], [9.922, 0.301, 23.374], [4.455, 4.24, 20.698], [6.423, 6.985, 24.9], [9.924, 6.987, 24.899], [4.68, 9.39, 22.888], [4.671, 4.138, 22.892], [2.924, 0.301, 23.373], [3.735, 8.444, 19.492], [1.064, 1.38, 15.012], [1.173, 1.414, 23.09], [4.748, 9.692, 20.692], [4.676, 8.135, 24.472], [3.149, 6.163, 17.049], [2.924, 9.428, 24.842], [8.174, 2.885, 24.469], [0.193, 9.673, 17.704], [4.231, 7.95, 15.262], [8.174, 4.143, 22.887], [6.429, 1.734, 24.897], [8.173, 8.136, 24.474], [9.923, 4.179, 24.844], [6.426, 0.298, 23.372], [0.905, 2.609, 19.47], [6.65, 4.197, 18.869], [1.313, 4.088, 20.767], [8.218, 0.228, 20.429], [9.954, 4.966, 21.133], [1.174, 2.887, 24.477], [9.11, 3.843, 18.415], [2.925, 5.549, 23.377], [9.919, 9.428, 24.845], [6.893, 9.631, 16.03], [9.914, 1.008, 17.512], [2.196, 2.129, 17.285], [1.143, 6.921, 15.579], [9.379, 5.751, 15.209], [6.555, 1.954, 17.016], [10.268, 6.617, 19.305], [3.884, 9.665, 14.745], [7.098, 7.167, 15.404], [3.876, 3.792, 16.001], [2.721, 2.54, 15.313], [5.018, 9.848, 13.215], [10.239, 7.79, 13.412], [0.969, 5.248, 19.01], [10.375, 9.437, 15.652], [7.213, 10.134, 18.732], [0.005, 7.637, 11.695], [3.865, 1.091, 15.158], [4.654, 0.577, 19.11], [3.227, 5.924, 10.12], [6.52, 4.822, 16.365], [6.128, 0.121, 17.354], [9.684, 9.34, 19.413], [0.766, 7.605, 20.501], [7.521, 3.542, 17.288], [4.408, 9.848, 16.804], [1.593, 10.448, 18.981], [2.871, 0.015, 21.209]]}, "structure_after_r2SCAN": {"cell_angstrom": [10.5, 10.5, 30.0], "elements": "O O O O O O O O O O Si O O Si O Si O Si Si Si O O Si O Si Si O O O O O O O O O Si Si Si Si O O O O Si Si Si Si O O O O O O Si O Si Si Si O Si Si O O O Si O O O O O O O O O Hf O O Hf O O O O Hf Hf O Hf Hf O O O O O O O Hf Hf Hf O O O Hf O O O O Hf O O O O O Hf Hf O O O O Hf O O O Hf Hf O O Hf Hf O O O Hf O Hf O O Hf Hf O Hf O Hf O O O O Ac O O Nb Nb Ac O Nb O O O O O Nb O O O O Nb O O Nb O O O", "tags": "11111101011001100110110011000111111010000000110010101101010001010100000021221212222211112112111112211221111222121222221121212211222221111121221111111111111111111111111111", "positions_angstrom": [[1.872, 8.066, 11.171], [4.96, 4.354, 11.934], [9.656, 9.889, 10.94], [1.424, 0.54, 10.022], [9.738, 4.187, 10.707], [1.043, 4.06, 15.574], [4.453, 9.65, 6.861], [9.02, 1.914, 11.693], [8.537, 1.467, 6.412], [8.974, 6.749, 10.939], [2.441, 6.515, 11.351], [7.376, 3.233, 5.099], [0.946, 4.693, 7.101], [4.229, 2.924, 12.183], [5.788, 0.003, 10.633], [6.876, 3.673, 9.023], [5.668, 2.308, 6.624], [5.945, 0.322, 12.222], [1.889, 2.106, 10.356], [7.638, 4.477, 6.14], [7.398, 4.796, 10.029], [6.969, 2.121, 9.516], [7.037, 1.801, 5.885], [3.736, 7.984, 8.92], [10.052, 3.162, 11.891], [10.52, 10.34, 9.591], [4.227, 7.091, 6.513], [0.634, 2.072, 6.693], [2.06, 8.692, 6.994], [10.149, 0.133, 13.287], [0.962, 5.923, 11.69], [2.103, 9.628, 14.089], [7.525, 0.005, 12.565], [1.012, 2.572, 11.615], [9.157, 3.218, 15.84], [10.15, 5.696, 7.125], [0.695, 10.451, 14.516], [1.544, 3.213, 7.43], [5.978, 0.838, 9.272], [6.539, 0.26, 5.508], [0.088, 8.867, 8.827], [5.784, 6.479, 8.49], [7.687, 3.846, 7.638], [4.573, 2.698, 7.75], [5.029, 5.948, 12.35], [4.581, 6.752, 9.588], [0.469, 8.68, 7.245], [9.09, 5.178, 6.0], [5.37, 6.851, 10.993], [5.279, 3.87, 8.665], [3.428, 6.363, 12.64], [10.352, 9.984, 6.469], [3.406, 2.362, 10.863], [9.044, 0.39, 12.186], [9.738, 0.863, 8.6], [10.033, 4.235, 14.908], [5.798, 6.813, 6.883], [8.908, 5.387, 10.068], [4.536, 1.378, 8.706], [9.944, 0.983, 6.999], [3.575, 8.362, 7.331], [6.054, 6.304, 13.493], [6.461, 5.6, 6.054], [9.934, 3.777, 13.358], [6.073, 9.755, 6.724], [5.439, 1.843, 12.463], [9.519, 5.755, 8.618], [6.605, 8.215, 6.572], [3.15, 3.108, 7.09], [6.627, 10.364, 8.14], [1.504, 2.949, 9.018], [10.481, 7.232, 6.728], [4.852, 1.484, 22.908], [10.405, 7.427, 17.475], [1.35, 8.205, 24.298], [1.347, 9.459, 22.714], [4.256, 3.424, 18.642], [6.598, 5.62, 23.197], [3.165, 3.04, 13.381], [1.352, 6.733, 22.91], [6.598, 4.245, 24.668], [8.346, 9.461, 22.715], [10.099, 5.622, 23.198], [4.851, 2.953, 24.299], [10.232, 0.394, 21.151], [4.794, 4.907, 17.365], [3.074, 1.654, 19.108], [4.75, 5.843, 19.248], [8.349, 6.736, 22.907], [2.115, 8.676, 16.915], [5.967, 7.14, 17.441], [1.353, 4.207, 22.718], [6.588, 0.346, 21.108], [6.591, 5.215, 21.017], [3.901, 8.001, 17.529], [1.184, 9.641, 20.589], [0.369, 2.746, 17.452], [3.101, 1.806, 24.725], [3.099, 4.246, 24.676], [8.323, 2.257, 20.134], [8.343, 4.202, 20.336], [10.095, 1.807, 24.725], [3.101, 7.057, 24.725], [6.369, 8.282, 20.485], [8.532, 6.296, 19.385], [6.551, 6.749, 19.422], [3.039, 5.374, 21.083], [6.599, 9.497, 24.673], [8.35, 1.488, 22.899], [4.85, 6.735, 22.906], [3.175, 2.836, 20.789], [10.097, 0.371, 23.198], [4.628, 4.305, 20.536], [6.598, 7.054, 24.724], [10.099, 7.056, 24.724], [4.856, 9.46, 22.713], [4.847, 4.208, 22.716], [3.099, 0.371, 23.198], [3.881, 8.469, 19.392], [1.138, 1.419, 14.975], [1.348, 1.483, 22.914], [4.935, 9.731, 20.531], [4.851, 8.205, 24.297], [3.295, 6.15, 16.961], [3.1, 9.498, 24.666], [8.349, 2.955, 24.294], [0.344, 9.673, 17.595], [4.149, 7.905, 15.118], [8.35, 4.213, 22.712], [6.604, 1.804, 24.722], [8.349, 8.205, 24.299], [10.098, 4.248, 24.669], [6.602, 0.368, 23.197], [1.077, 2.631, 19.35], [6.823, 4.281, 18.713], [1.492, 4.144, 20.608], [8.393, 0.285, 20.252], [10.131, 5.058, 20.965], [1.349, 2.956, 24.302], [9.278, 3.889, 18.292], [3.1, 5.618, 23.202], [10.094, 9.498, 24.67], [6.986, 9.672, 15.855], [10.051, 1.03, 17.474], [2.354, 2.176, 17.181], [1.368, 6.957, 15.414], [9.561, 5.761, 15.095], [6.697, 1.986, 16.903], [10.448, 6.648, 19.17], [3.942, 9.653, 14.691], [7.306, 7.163, 15.26], [4.035, 3.82, 15.849], [2.839, 2.565, 15.25], [5.07, 9.816, 13.148], [10.238, 7.858, 13.311], [1.143, 5.27, 18.861], [10.471, 9.474, 15.568], [7.392, 10.166, 18.552], [0.014, 7.667, 11.608], [3.954, 1.094, 15.097], [4.823, 0.585, 18.91], [3.226, 5.885, 10.052], [6.713, 4.815, 16.203], [6.262, 0.147, 17.214], [9.834, 9.325, 19.302], [0.996, 7.648, 20.317], [7.688, 3.557, 17.163], [4.552, 9.791, 16.666], [1.748, 10.488, 18.835], [3.051, 0.107, 21.025]]}, "run_times": ["melt and quench of 2 cells with the learned potential PET-MAD, 64 runs (170 atoms): 3,037 to 6,193 s each on 4 vCPUs (AMD EPYC, Intel Xeon).", "r²SCAN relaxation, 128 runs (170 atoms): 350 to 2,711 s each on 16 vCPUs (AMD EPYC, Intel Xeon).", "HSE06 single point, 4 runs (170 atoms): 1,071 to 3,193 s each on 16 vCPUs (AMD EPYC, Intel Xeon)."]}